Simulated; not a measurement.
{"formula": "InGa8", "space_group": "I4/mmm", "property": "plasma frequency and Fermi velocity", "method": {"name": "r²SCAN", "program": "The DFT code and BoltzTraP2 26.3.1", "known_error": "In our tests on 28 metals, its plasma frequencies missed the measured ones by 13% in the median and were mostly too high, most of all in the magnets Fe and FeSn, at 1.7 and 2.6 times the measured."}, "notes": ["BoltzTraP2 interpolated the bands from 14691 irreducible k-points. The sums over the Fermi surface are at 300 K, without spin–orbit coupling. The plasma frequency is Drude's, unscreened. All electrons are taken to have one mean free path λ, which isn't calculated. Correlations that make electrons heavier are left out."], "values": {"plasma_frequency_eV": 10.61, "rms_fermi_velocity_1e5_m_per_s": 15.3, "resistivity_times_mean_free_path_1e-16_ohm_m2": 6.97, "lowest_plasma_frequency_eV": 10.23, "highest_plasma_frequency_eV": 11.33, "resistivity_times_mean_free_path_along_best_axis_1e-16_ohm_m2": 6.15, "resistivity_times_mean_free_path_along_worst_axis_1e-16_ohm_m2": 7.47}, "structure": {"cell": {"a": 8.643, "c": 4.538}, "sites": [["In", "2a", 0, 0, 0], ["Ga", "8h", 0.3279, 0.3279, 0], ["Ga", "8i", 0.341, 0, 0]], "relaxed_in": "r²SCAN", "starting_structure": "a calculated one from the Alexandria database"}, "ground_state": {"method": "r²SCAN", "program": "dft", "energy_above_hull_meV_per_atom": 137, "magnetic_order": "none"}, "notes_on_the_results": {"notes": ["The plasma frequency is 10.23 eV in the ab plane and 11.33 along c, with a root mean square of 10.61. On their own k-mesh, these sums have 0.35 states per eV and atom at the Fermi level.", "The resistivity times λ is 7.47 × 10⁻¹⁶ Ω m² in the ab plane and 6.15 along c, with a harmonic mean of 6.97."]}, "run_times": {"this_property": ["r²SCAN single point with band energies (9 atoms, 320 k-points, bands at 60 k-points): 16 s on 4 vCPUs (AMD EPYC).", "r²SCAN single point with band energies, 20 runs (9 atoms, 320 k-points): from 8 s (bands at 120 k-points) to 51 s (bands at 2,098 k-points) on 16 vCPUs (AMD EPYC), summing to 8.3 min.", "BoltzTraP2, band interpolation and Boltzmann transport, 5 runs (9 atoms, 8 bands): from 18 s (60 irreducible k-points) to 40 s (2,112 irreducible k-points) on 4 vCPUs, summing to 2.0 min.", "BoltzTraP2, band interpolation and Boltzmann transport, 2 runs (9 atoms, 8 bands): 2.9 min (5,515 irreducible k-points) and 26 min (14,691 irreducible k-points) on 32 vCPUs.", "Together these used 18 vCPU-hours."]}}